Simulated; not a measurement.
{"formula": "Cu2ZnSiTe2S2", "space_group": "Fmm2", "property": "second-order optical susceptibility", "method": {"name": "r²SCAN perturbation theory to third order, for the electrons at low frequency with the ions held", "program": "The DFT code, with our own scripts for the figures over directions", "known_error": "The error of these figures isn't known, since our tests against measurement counted no such run."}, "notes": ["The response has local fields but no excitons, and keeps r²SCAN's own gap, which is about 0.4 eV on its k-mesh, though a mesh can miss the band edges.", "Copper's filled 3d levels lie too high in r²SCAN, which often makes the gap far too narrow, so the electrons' response may be several times too large.", "The values leave out spin–orbit coupling.", "The remaining notes are on the crystal's structure and ground state.", "r²SCAN puts Cu's and Ag's filled d levels too high, so such a compound's gap is typically 0.6 to 1.1 eV too narrow, and can close."], "caution": "Some of these results are doubtful; see the notes after them.", "values": {"powder_d_pm_per_V": null, "largest_d_with_pump_and_harmonic_polarised_alike_pm_per_V": null}, "structure": {"cell": {"a": 7.853, "b": 8.047, "c": 11.154}, "sites": [["Cu", "8b", 0.25, 0.25, 0], ["Zn", "4a", 0, 0, 0.2111], ["Si", "4a", 0, 0, 0.7118], ["Te", "8c", 0, 0.2424, 0.852], ["S", "8d", 0.2293, 0, 0.5991]], "relaxed_in": "r²SCAN", "starting_structure": "a calculated one from the Open Quantum Materials Database"}, "ground_state": {"method": "r²SCAN", "program": "dft", "energy_above_hull_meV_per_atom": 81, "magnetic_order": "none"}, "notes_on_the_results": {"notes": ["This run failed a check, so its figures are only in these notes, as calculated, and aren't given as values. In r²SCAN the least direct gap is only 0.42 eV, under our limit of 0.7 eV, below which a response of third order depends strongly on the gap, and may not be converged.", "d = χ⁽²⁾/2 in pm/V, with x, y and z along a, b and c: d₃₂ = +87.4, d₃₃ = +72.4, d₃₁ = +47.4, and symmetry gives the rest.", "Kurtz and Perry's root mean square over orientations, as for a powder, is 82.5 pm/V. With the pump and its harmonic polarised alike, d reaches 119 pm/V, at θ = 47° from z and φ = 90° from x.", "The electrons' refractive index at low frequency is 2.863 for light polarised along a, 3.020 along b and 3.009 along c. Miller's ratio, the powder's d over the cube of the mean susceptibility of 7.79, is 0.175 pm/V. The run bounds its own numerical error at 0.79 pm/V in an entry of d."]}, "run_times": {"this_property": ["r²SCAN DFPT Raman tensors and χ⁽²⁾ with their ground state (8 atoms, 4×4×4 k-mesh, 8×8×8 k-mesh for the density and further k-points of its own for the field's response): 15 min on 16 vCPUs (Intel Xeon)."]}}